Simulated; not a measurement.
{"formula": "Li2HgRhF8", "space_group": "Cmmm", "property": "effective masses", "method": {"name": "r²SCAN without spin–orbit coupling or phonons, as the bare bands' conductivity masses, averaged over each edge's carriers at 300 K", "program": "The DFT code and BoltzTraP2 26.3.1"}, "notes": ["A carrier's mass is the harmonic mean over directions.", "The distance to the next band is the least at one k-point, among the states within 0.1 eV of the edge.", "Spin–orbit coupling on its heavy atoms can change the masses markedly.", "The moments are held in their order, which a real crystal may have lost at 300 K. Another order, even of nearly the same energy, can halve or double a heavy mass.", "Values are capped at 50 mₑ. A heavier mass is only rough, and the interpolation's noise can make it far too light.", "The remaining notes are on the crystal's structure and ground state.", "The magnetic orders were compared without spin–orbit coupling, which is strong on Rh, and can change which is lowest.", "r²SCAN can choose the wrong magnetic order, or give one to a crystal that really has none."], "caution": "Some of these results are doubtful; see the notes after them.", "values": {"electron_mass_mₑ": "over 50", "electron_masses_by_direction_mₑ": {"along b": 45, "along a": "over 50", "along c": "over 50"}, "electron_density_of_states_mass_mₑ": 27, "effective_density_of_conduction_states_at_300_K_per_cm3": 3.6e+21, "distance_to_the_next_conduction_band_of_its_spin_eV": 2.0, "hole_mass_mₑ": 6.5, "hole_masses_by_direction_mₑ": {"along b": 3.8, "along c": 6.2, "along a": 28}, "hole_density_of_states_mass_mₑ": 15, "effective_density_of_valence_states_at_300_K_per_cm3": 1.4e+21, "distance_to_the_next_valence_band_of_its_spin_eV": 0.0}, "structure": {"cell": {"a": 6.495, "b": 6.609, "c": 6.918}, "sites": [["Li", "4k", 0, 0, 0.2376], ["Hg", "2b", 0.5, 0, 0], ["Rh", "2c", 0.5, 0, 0.5], ["F", "4i", 0, 0.1852, 0], ["F", "4j", 0, 0.2144, 0.5], ["F", "8o", 0.2939, 0, 0.2982]], "relaxed_in": "r²SCAN", "starting_structure": "a calculated one from the Alexandria database"}, "ground_state": {"method": "r²SCAN", "program": "dft", "energy_above_hull_meV_per_atom": 42, "magnetic_order": "antiferromagnetic", "kind_of_order_is_decided_in_this_method": false}, "notes_on_the_results": {"notes": ["Electrons: 45.3 mₑ along b, 360 along a and 31000 along c, with a harmonic mean of 120. Their density-of-states mass, with all bands and valleys, is 27.3 mₑ. At the edge's own wavevector, the next band of its spin lies 2.10 eV higher. Among the states within 0.1 eV of the edge, that vertical distance falls to about 2.00 eV.", "The gap of these bands, 0.49 eV, is well under HSE06's, 2.03, so their edges may be other states than the real ones, or have other shapes.", "The magnetic cell is twice as large as the crystal's primitive cell. That folds the bands, so the next band can be the same one, brought from another wavevector.", "The remaining notes are on the crystal's structure and ground state.", "The magnetic order is undecided, since the lowest states are too close to rank with confidence.", "The gap depends on the order: in r²SCAN and on the same k-points, another state, with a net moment of 1.0 μB per formula unit, has a gap that is 0.15 eV narrower.", "Without a U, the gap in r²SCAN of a compound with moments on an open d shell can be several times too narrow."], "on_the_method": {"known_error": "We have no test on magnets or on bands as narrow as its electrons' and holes', whose masses depend strongly on the functional, and whose real carriers often hop as small polarons."}}, "run_times": {"this_property": ["r²SCAN single point with band energies, 6 runs (24 atoms, 128 k-points, spin-polarised): from 13 s (bands at 1 k-point) to 1.8 min (bands at 320 k-points) on 16 vCPUs (Intel Xeon), summing to 5.7 min.", "BoltzTraP2, band interpolation and Boltzmann transport (24 atoms, 10 bands, 522 irreducible k-points): 5 s on 4 vCPUs (Intel Xeon).", "Together these used 92 vCPU-minutes."]}}